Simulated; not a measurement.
{"formula": "NiRuIr", "space_group": "Imm2", "property": "relaxed structure and formation energy", "method": {"name": "r²SCAN", "program": "dft", "known_error": "On alloys and other crystals with few anions or none in our tests, it missed measured formation enthalpies by 0.05 eV per atom and volumes by 1.5% on average. Its competing phases and elements may have used any of our builds. Put on one zero, their energies agreed within 0.13 meV per atom in nine of ten, but about one magnetic run in fifty ended in another state."}, "notes": ["A learned potential took the relaxation's first steps, and DFT finished it. No distortion of lower symmetry was looked for, except any that an order of spins or orbitals brings, so the crystal may be unstable against one.", "The values with spin–orbit coupling rest on a further run, with no atom moved. All the others leave it out.", "The hull is built from a list of measured and predicted phases of these elements, in the same method. Most of those were relaxed by a learned potential and then loosely by DFT, which in a few left the potential's cell as it was.", "In our tests the cohesive energies of 22 transition metals missed by 0.4 eV per atom on average, and a compound carries its elements' errors in proportion.", "The states at the Fermi level are averaged over about 0.1 eV.", "The formation energy is relative to ferromagnetic fcc Ni, hcp Ru and fcc Ir.", "Our list of phases has no other structure of this formula, so none was compared."], "structure": {"cell": {"a": 2.683, "b": 3.661, "c": 7.805}, "sites": [["Ni", "2a", 0, 0, 0], ["Ru", "2a", 0, 0, 0.3351], ["Ir", "2a", 0, 0, 0.6667]], "relaxed_in": "r²SCAN", "before_relaxation": {"source": "a calculated one from the Alexandria database", "space_group": "Imm2", "cell": {"a": 2.707, "b": 3.704, "c": 7.885}, "sites": [["Ni", "2a", 0, 0, 0], ["Ru", "2a", 0, 0, 0.3348], ["Ir", "2a", 0, 0, 0.667]]}}, "values": {"formation_energy_eV_per_atom": -0.008, "energy_above_hull_meV_per_atom": 28, "cohesive_energy_eV_per_atom": 6.03, "band_gap_eV": 0.0, "states_at_fermi_level_per_eV_per_atom": 0.86, "unenhanced_sommerfeld_coefficient_mJ_per_K2_per_mol_of_atoms": 2.04, "density_g_per_cm3": 15.25, "volume_Å3_per_atom": 12.78, "magnetic_order": "none", "formation_energy_with_spin_orbit_eV_per_atom": -0.015, "band_gap_with_spin_orbit_eV": 0.0, "states_at_fermi_level_with_spin_orbit_per_eV_per_atom": 0.86, "dimensions_of_bonding": 3, "is_polar": true, "nearest_neighbours_Å": {"Ru–Ir": 2.59, "Ni–Ir": 2.6}, "neighbours": {"Ni": "5 Ir (1 at 2.60 and 4 at 2.62 Å), 5 Ru (4 at 2.61 and 1 at 2.62 Å) and 2 Ni at 2.68 Å [cuboctahedron]", "Ru": "5 Ir (1 at 2.59 and 4 at 2.62 Å), 5 Ni (4 at 2.61 and 1 at 2.62 Å) and 2 Ru at 2.68 Å [cuboctahedron]", "Ir": "5 Ru (1 at 2.59 and 4 at 2.62 Å), 5 Ni (1 at 2.60 and 4 at 2.62 Å) and 2 Ir at 2.68 Å [cuboctahedron]"}, "lowest_mixture_of_other_formulas": [{"formula": "Ru2Ir", "space_group": "Cmcm", "share_of_atoms": 0.5, "formation_energy_eV_per_atom": -0.057, "structure_is_from": "Alexandria"}, {"formula": "NiIr", "space_group": "I4_1/amd", "share_of_atoms": 0.333, "formation_energy_eV_per_atom": -0.021, "structure_is_from": "Alexandria"}, {"formula": "Ni", "share_of_atoms": 0.167}], "energy_above_that_mixture_meV_per_atom": 28}, "notes_on_the_results": {"notes": ["No lower state came from starting with parallel or opposed spins."]}, "run_times": {"relaxation_and_ground_state": ["The learned potential PET-OMat, first guess at the structure, which DFT may not use (3 atoms): 10 s on 4 vCPUs (AMD EPYC).", "r²SCAN single point, 16 runs: from 7 s (3 atoms, 960 k-points, light settings) to 32 s (6 atoms, 480 k-points, spin-polarised, light settings) on 4 vCPUs (AMD EPYC), summing to 4.5 min.", "r²SCAN relaxation (3 atoms, 960 k-points, 5 steps): 15 s on 4 vCPUs (AMD EPYC).", "r²SCAN relaxation (3 atoms, 6,000 k-points, 5 steps): 20 s on 16 vCPUs (AMD EPYC).", "r²SCAN single point with band energies (3 atoms, 1,125 k-points, bands at 766 k-points): 21 s on 4 vCPUs (AMD EPYC).", "r²SCAN single point with density of states (3 atoms, 3,888 k-points): 35 s on 4 vCPUs (AMD EPYC).", "r²SCAN+SOC single point with density of states (3 atoms, 3,888 k-points): 28 s on 16 vCPUs (AMD EPYC).", "Together these used 36 vCPU-minutes."]}}